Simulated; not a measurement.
{"formula": "CsDy(C2O4)(SO4)·H2O", "space_group": "P2_1/c", "property": "Bader charges", "method": {"name": "r²SCAN+rVV10, with Bader's analysis of the density", "program": "our DFT code", "known_error": "In our tests on ten compounds of lanthanides with 4f in the core, our DFT code's charge on the lanthanide was 0.03 to 0.08 e higher than VASP's, and no other element's differed by more."}, "notes": ["Sites are numbered by element in the order of the structure's list, and are given only where an element's atoms differ by 0.05 e or more.", "A Bader charge is not an oxidation state: in a salt it's usually smaller, and in an alloy it also counts how the atoms share the space.", "Our own script averages the atoms' charges, and gives any maximum of the density on a bond between two like atoms of a non-metal or metalloid to those atoms.", "The remaining notes are on the crystal's structure and ground state.", "Dy is calculated as trivalent, with its 4f electrons held in the core, so their moment and levels are left out. Its PAW file is pslibrary's, regenerated with an added f projector that was set by agreement with VASP.", "The gap in r²SCAN+rVV10 is usually too narrow, but the 4f levels that are left out, above all Pr's and Tb's, can really lie inside a wide gap, and make the real one narrower still."], "structure": {"cell": {"a": 8.047, "b": 11.855, "c": 9.158, "beta": 107.4}, "sites": [["Cs", "4e", 0.0651, 0.1821, 0.0908], ["Dy", "4e", 0.3654, 0.594, 0.1723], ["H", "4e", 0.3294, 0.1346, 0.4333], ["H", "4e", 0.4234, 0.2501, 0.4435], ["C", "4e", 0.0409, 0.0481, 0.4663], ["C", "4e", 0.4291, 0.0459, 0.9785], ["S", "4e", 0.2883, 0.6195, 0.7825], ["O", "4e", 0.0594, 0.6105, 0.1312], ["O", "4e", 0.1377, 0.558, 0.6883], ["O", "4e", 0.2035, 0.0579, 0.519], ["O", "4e", 0.255, 0.6632, 0.9233], ["O", "4e", 0.3114, 0.0349, 0.855], ["O", "4e", 0.3286, 0.7165, 0.6968], ["O", "4e", 0.3929, 0.1826, 0.3801], ["O", "4e", 0.446, 0.1257, 0.0737], ["O", "4e", 0.4434, 0.5448, 0.8299]], "relaxed_in": "r²SCAN+rVV10", "starting_structure": "a measured one from the Crystallography Open Database"}, "values": {"mean_charges_e": {"Cs": 0.92, "Dy": 2.34, "H": 0.64, "C": 1.75, "S": 4.11, "O": -1.35}, "charges_of_unlike_sites_e": {"O1": -1.28, "O2": -1.44, "O3": -1.27, "O4": -1.44, "O5": -1.26, "O6": -1.44, "O7": -1.27, "O8": -1.29, "O9": -1.45}, "mean_basin_volumes_Å3": {"Cs": 35.6, "Dy": 13.0, "H": 1.7, "C": 4.9, "S": 3.4, "O": 15.8}}, "ground_state": {"method": "r²SCAN+rVV10", "program": "our DFT code", "energy_above_hull_meV_per_atom": 11, "magnetic_order_without_4f_moments": "none"}, "run_times": {"this_property": ["Our DFT code, r²SCAN+rVV10 single point with Bader charges (64 atoms, 48 k-points): 90 s on 16 vCPUs (Intel Xeon)."]}}